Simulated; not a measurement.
{"formula": "CaFe2I8", "space_group": "C2/m", "property": "electric field gradients and quadrupole couplings", "method": {"name": "r²SCAN+U+rVV10 (U = 2.5 eV on Fe)", "program": "dft", "known_error": "In our tests on 74 crystals, none a known magnet or with a U, 83 quadrupole couplings lay typically 10% from the measured ones, but small ones can be far off, and in four salts with nearly degenerate d orbitals Fe's Mössbauer splittings were mostly 1.6 to 3 times too large."}, "notes": ["The gradients are for atoms at rest. Vzz is the tensor's principal value of largest size. A coupling is the size of eQVzz/h, for the isotope's tabulated quadrupole moment Q (Stone, IAEA, INDC(NDS)-0833, 2021). A site's number counts its element's sites in the structure's order.", "Spin–orbit coupling is left out, which can move the gradients at and beside I. In our tests it moved some heavy elements' by next to nothing, and Bi's in Bi₂Se₃ by over half.", "The gradients are those of the magnetic state, whose order, uneven filling of the orbitals or slight distortion can give a site a gradient or an asymmetry that the structure's symmetry forbids. Where it makes a site's atoms differ, the largest is given. An NQR line leaves out the hyperfine field of that order, which would split it.", "The remaining notes are on the crystal's structure and ground state.", "In our tests on five chlorides and bromides, the gap in r²SCAN with a U was up to 1.5 eV too narrow.", "With spin–orbit coupling a gap in r²SCAN+U+rVV10 is usually too narrow, so it needn't be nearer the real one than the gap without.", "r²SCAN+U+rVV10 can choose the wrong magnetic order, or give one to a crystal that really has none."], "caution": "The crystal's structure or ground state is in some doubt; see the notes after the results.", "structure": {"cell": {"a": 14.967, "b": 8.556, "c": 7.015, "beta": 93.49}, "sites": [["Ca", "2a", 0, 0, 0], ["Fe", "4i", 0.1756, 0, 0.6275], ["I", "4i", 0.1777, 0, 0.2609], ["I", "4i", 0.3352, 0, 0.7579], ["I", "8j", 0.0894, 0.2424, 0.7423]], "relaxed_in": "r²SCAN+U+rVV10 (U = 2.5 eV on Fe)", "starting_structure": "a calculated one from the Alexandria database"}, "values": {"sites": {"Ca": {"Vzz_1e21_V_per_m2": -0.57, "asymmetry": 0.79, "isotope": "43Ca", "quadrupole_coupling_size_MHz": 0.562, "highest_NQR_line_MHz": 0.112}, "Fe": {"Vzz_1e21_V_per_m2": -3.28, "asymmetry": 0.34}, "I1": {"Vzz_1e21_V_per_m2": 33.3, "asymmetry": 0.23, "Vzz_axis": "towards a neighbouring Fe", "isotope": "127I", "quadrupole_coupling_size_MHz": 554, "highest_NQR_line_MHz": 164}, "I2": {"Vzz_1e21_V_per_m2": 28.7, "asymmetry": 0.03, "Vzz_axis": "towards a neighbouring Fe", "isotope": "127I", "quadrupole_coupling_size_MHz": 478, "highest_NQR_line_MHz": 143}, "I3": {"Vzz_1e21_V_per_m2": 30.8, "asymmetry": 0.55, "Vzz_axis": "towards a neighbouring Fe", "isotope": "127I", "quadrupole_coupling_size_MHz": 513, "highest_NQR_line_MHz": 146}}}, "ground_state": {"method": "r²SCAN+U+rVV10", "program": "dft", "energy_above_hull_meV_per_atom": 84, "magnetic_order": "antiferromagnetic"}, "notes_on_the_results": {"notes": ["By Löwdin's projections, I1's p orbital along the axis of Vzz holds 1.67 electrons, and the two across it 1.87 each on average; I2's p orbital along the axis of Vzz holds 1.67 electrons, and the two across it 1.86 each on average; I3's p orbital along the axis of Vzz holds 1.67 electrons, and the two across it 1.85 each on average. These counts move charge from anions to cations, so they compare only between sites with like neighbours, and to about 0.03 electron. In our tests such counts followed large changes of a gradient, but not always those of about 10%.", "The remaining notes are on the crystal's structure and ground state.", "The crystal's relaxation moved far from the starting structure.", "The ground state's band edges weren't searched for again with spin–orbit coupling, so its gap with that may be too wide."]}, "run_times": {"this_property": ["r²SCAN+U+rVV10 single point with electric field gradients (22 atoms, 48 k-points, spin-polarised): 81 s on 16 vCPUs (AMD EPYC).", "r²SCAN+U+rVV10 single point (22 atoms, 48 k-points, spin-polarised): 4.5 min on 16 vCPUs (Intel Xeon).", "Together these used 94 vCPU-minutes."]}}